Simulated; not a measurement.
{"formula": "KNa2LiBr4", "space_group": "Cmcm", "property": "orbital make-up of the electronic states", "method": {"name": "r²SCAN+rVV10, with Löwdin's projections of the states", "program": "our DFT code", "known_error": "In our tests on 61 crystals, our DFT code and VASP agreed within 0.05 eV on a centre and 1 point on a share nine times in ten, but another choice of orbitals often changes a share by 10 to 60% of itself, and typically moves a centre by 0.1 eV, or by 0.3 for an early metal's d and 0.7 for a metal's p."}, "notes": ["Our DFT code projects the states on free atoms' orbitals, made orthogonal by Löwdin's method, and our own script averages over energy, so counts and shares are approximate.", "A shell's centre is the mean energy of the middle 80% of its filled states, over all its element's atoms, and its marks are the means around their 10% and 90% points. Its count includes its share of the bonds, so a formally empty shell has one too.", "Energies are from the valence-band top, and states are counted down to −17 eV. A shell may have gaps between its marks, so its centre is a mean and needn't be a level. Weight in a distant band can pull a mark far out, and the centre too.", "The shares of the highest filled and the lowest empty state are means over any states that are degenerate with them. Those within 0.3 eV can differ, since a flatter band nearby can outweigh that state.", "These states are calculated without spin–orbit coupling, which would split Br 4p.", "The remaining notes are on the crystal's structure and ground state.", "The gap of a halide in r²SCAN+rVV10 is typically 25 to 35% too narrow, by our tests."], "caution": "Some of these results are doubtful; see the notes after them.", "structure": {"cell": {"a": 4.229, "b": 14.231, "c": 14.532}, "sites": [["K", "4c", 0, 0.1165, 0.25], ["Na", "8f", 0, 0.3707, 0.0504], ["Li", "4c", 0, 0.8447, 0.25], ["Br", "4a", 0, 0, 0], ["Br", "4c", 0, 0.44, 0.25], ["Br", "8f", 0, 0.263, 0.618]], "relaxed_in": "r²SCAN+rVV10", "starting_structure": "a calculated one from the Alexandria database"}, "values": {"filled_shells": {"K 3p": {"electrons_per_atom": 6.0, "centre_eV": -11.91, "lower_mark_eV": -12.0, "upper_mark_eV": -11.9}, "Br 4p": {"electrons_per_atom": 5.8, "centre_eV": -1.01, "lower_mark_eV": -2.0, "upper_mark_eV": -0.2}}, "shares_within_0.3_eV_of_the_valence_band_top_percent": {"Br 4p": 99, "the rest": 1}, "shares_within_0.3_eV_of_the_conduction_band_bottom_percent": {"Br 4p": 2, "the rest": 98}, "shares_of_the_highest_filled_state_percent": {"Br 4p": 100}, "shares_of_the_lowest_empty_state_percent": {"the rest": 100}}, "ground_state": {"method": "r²SCAN+rVV10", "program": "our DFT code", "energy_above_hull_meV_per_atom": 17, "magnetic_order": "none"}, "notes_on_the_results": {"notes": ["The highest energy at which K 3p holds most of the states is −11.84 eV, and the next band begins 9.45 eV above that.", "The rest of the states lies in shells that aren't named, such as most elements' outer s, or in no orbital, as between the atoms. At the conduction-band bottom it is so large that the named shells are a poor description. Most metals' empty p shells aren't projected on, so their neighbours' counts and shares take in part of that weight."]}, "run_times": {"this_property": ["Our DFT code, r²SCAN+rVV10 single point with density of states (16 atoms, 108 k-points, 784-point k-mesh for the density of states): 77 s on 16 vCPUs (Intel Xeon)."]}}